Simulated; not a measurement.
{"property": "core-level binding energies and their shifts (XPS)", "surface": "bare GaN(10-10)", "species": "aniline (aniline), adsorbed whole. Its N is bonded to 1 Ga of the surface. It donates 1 hydrogen bond.", "structure_from": "r²SCAN+rVV10 in our DFT code relaxed it, after a search with a learned potential. It's the lowest structure found in which the adsorbate stays whole, and its reactions, which may lead lower, weren't searched for. In that functional it lies at -2.03 eV from the clean slab and the free adsorbate.", "series": ["Core levels after adsorption of aniline on the bare nonpolar faces of hexagonal semiconductors, changing the compound", "Core levels after adsorption of aniline on GaN(10-10), changing how the surface is ended"], "slab": "The slab was cut from the bulk crystal, with 4 bilayers and a bare, relaxed back. The lowest 2 are held. Here its cell has 48 Ga, 49 N, 6 C and 7 H in all, on 0.99 nm², which makes 1.01 of the added species per nm².", "definition": "A binding energy is the energy that takes one electron out of that atom's core shell, with the other electrons relaxed and the nuclei held, as in the main line of an X-ray photoelectron spectrum (XPS). It counts from the clean face's vacuum level, with the substrate's own lines held where they are on the clean face, as spectra are aligned in practice. A measured spectrum counts from the sample's Fermi level, and so lies several eV lower, so it's the distances between the lines here, the substrate's included, that compare with one. A shift is this line less the other, so that a positive one is a higher binding energy. Its initial-state part is the change in the depth of the shell's Kohn–Sham level without a hole, and its final-state part is the rest, which is negative where the hole is better screened. Satellites, multiplets and vibrations are left out.", "method": "Plane-wave PAW DFT in VASP 6.6.1, in r²SCAN, HSE06 and PBEsol, all on that one structure, with a cutoff of 450 eV, real-space projectors, Gaussian smearing of 0.05 eV, the Γ point, and the Coulomb kernel cut off across the vacuum. The PAW files are Ga_d, N_GW, C and H. Each energy is the difference of two self-consistent total energies, with and without the hole (ΔSCF). The hole is spherical and has no spin, and the rest of the core is frozen. The runs have no spin. The electron leaves the slab. Our own classical correction turns the thin slab, with a hole in every cell, into a thick solid with one hole. It treats the hole as a charge in a layered dielectric (after Komsa and Pasquarello, Phys. Rev. Lett. 110, 095505, 2013), whose permittivity is the slab's own answer to a field in r²SCAN. With a hole the bands' fillings are held, with few or no empty bands, so VASP's warnings of too few bands and of their order are expected. The energy is minimised until a step gains under 3 meV, or for at most 16 steps (twice, if those still gain over 30), in PBEsol from the ground state's orbitals, and then in each other functional from the last one's. That aims at the state which grows out of the ground state, though where the hole pulls an empty level down, electrons can drift into it. Charges are Bader's, from critic2, and count the hole's own. They're only a rough guide to a shift, since a hole makes its atom's basin swell, and the border between two atoms of one element moves easily. So a species' gain of Bader electrons overstates what the hole draws from the slab, most of all where its atom is bonded to the surface. A bond here is a distance within about 0.4 Å of the sum of two covalent radii.", "scale": "The calculation gives only differences, so each functional is made to match one measured line of each element, which no shift depends on: N 1s at 405.52 eV in NH3 gas (as given by Jana and Herbert, 2023); C 1s at 290.84 eV in CH4 gas (as given by Wang and Chong, 2025); Ga 2p3/2 at 1116.4 eV from the Fermi level in gallium (as given by the X-Ray Data Booklet), with HSE06 made to match r²SCAN on GaMe3 gas instead. ", "known_errors": "Our lab check was on OH, water and small molecules on oxides, half of them on TiO₂. r²SCAN missed 14 measured shifts between two lines of one element in one sample by 0.30 eV on average, or 11% of their mean size (HSE06 by 0.31 eV and PBEsol by 0.29 eV), and by 1.1 at most, and had the right sign in 14 of the 14 of 0.2 eV or more. It missed 4 distances between lines of unlike elements by 0.34 eV on average, or 0.16% (HSE06 by 0.26 eV and PBEsol by 0.53 eV), and by 0.5 at most. That met our own marks. It had no case like this one, with such a species on this sort of substrate, so these values' errors may be larger. The scale of Ga is set in a metallic crystal, and carries over to other materials less well. On such scales r²SCAN's binding energies of gases were off from measurements by -0.1 to +0.1 eV for Sn, -1.2 to -0.3 eV for Ti, -1.1 to -0.3 eV for Cr, +0.3 to +0.4 eV for Fe and +0.2 to +0.9 eV for Co (at most 0.3%), and no other element was tested. A distance between such a line and another element's has that error too, and shifts between like compounds should be surer. On the molecules by which we chose the PAW files, r²SCAN's shifts differed on average from those of all-electron PySCF, whose whole core relaxes, by 0.04 eV for N (1%; 8 molecules; 0.02 eV in the final-state part alone), 0.05 eV for C (1%; 10 molecules; 0.03 eV in the final-state part alone) and 0.04 eV for Ga (2%; 4 molecules; 0.29 eV in the final-state part alone). In tests on a few insulators and semiconductors, a line moved by 0.03 eV on average and 0.16 at most with the holes twice as far apart, at the same coverage (21 holes, in PBEsol); by 0.03 eV on average and 0.10 at most with a thicker slab (9 holes, in PBEsol); by 0.01 eV on average and 0.08 at most with a finer k-mesh (15 holes, in PBEsol); by 0.03 eV on average and 0.13 at most with a cutoff of 600 eV and exact projectors (9 holes, in r²SCAN). Between our thin slabs of one compound, the distance of the substrate's own lines from each other varies by up to about 0.4 eV (0.7 in SrTiO₃). No shift of a surface species from a free molecule was checked against measurements, and such a one also has the error of the face's vacuum level. The lines are for this coverage, and include the field of the species in the other cells. In three PBEsol tests outside metals, a quarter of the coverage moved a line by 0.14 to 0.37 eV, or 14 to 27% of the species' change to the vacuum level. A line also depends on its structure: bonds 0.02 Å shorter moved one molecule's Hf 4f by 0.22 eV.", "substrate": {"about": "Its own lines are of a hole on one atom near the clean slab's middle, which is only 5 Å under its outermost atoms, moved by their initial-state shifts to the mean of that element's atoms there.", "binding_energy_eV": {"Ga 2p3/2": {"r²SCAN": 1121.56, "HSE06": 1121.52, "PBEsol": 1121.49}, "N 1s": {"r²SCAN": 401.79, "HSE06": 401.79, "PBEsol": 402.08}}, "electronic_permittivity_in_the_slab's_middle_in_r²SCAN": 6.0, "change_of_the_vacuum_level_from_the_clean_face's_in_r²SCAN_eV": -1.17}, "lines": [{"line": "N 1s", "atom": "N1", "which_is": "N in aniline, bonded to 2 H and C, and to Ga of the surface", "atoms_like_it_with_itself": 1, "bond_lengths_ang": {"H": [1.01, 1.04], "C": [1.43], "surface Ga": [2.1]}, "hydrogen_bonds": ["donated to N, 2.03 Å from the H"], "height_over_the_clean_face's_outermost_heavy_atom_ang": 1.8, "binding_energy_eV": {"r²SCAN": 405.76, "HSE06": 405.8, "PBEsol": 405.73}, "shifts": [{"from": "the substrate's own line", "eV": {"r²SCAN": 3.97, "HSE06": 4.01, "PBEsol": 3.65}, "initial-state_part_in_r²SCAN_eV": 2.51, "final-state_part_in_r²SCAN_eV": 1.46}, {"from": "free aniline's N bonded to 2 H and C", "eV": {"r²SCAN": 0.47, "HSE06": 0.52, "PBEsol": 0.42}, "initial-state_part_in_r²SCAN_eV": 2.31, "final-state_part_in_r²SCAN_eV": -1.84}], "in_r²SCAN": {"bader_charge_without_and_with_the_hole_e": [-1.3, -1.32], "species'_gain_of_bader_electrons_with_the_hole": 0.25, "correction_for_the_hole's_images_already_included_eV": 3.49}}, {"line": "C 1s", "atom": "C2", "which_is": "C in aniline, bonded to 2 C and N", "atoms_like_it_with_itself": 1, "bond_lengths_ang": {"C": [1.39, 1.4], "N": [1.43]}, "height_over_the_clean_face's_outermost_heavy_atom_ang": 2.3, "doubt": "Its energy was slow to settle, probably as electrons drifted into a level that the hole pulls down. So every functional's value may include some or all of that transfer, and a measured line may be split, or lie higher. ", "binding_energy_eV": {"r²SCAN": 291.41, "HSE06": 291.52, "PBEsol": 291.4}, "shifts": [{"from": "free aniline's C bonded to N and 2 C", "eV": {"r²SCAN": 0.07, "HSE06": 0.11, "PBEsol": 0.0}, "initial-state_part_in_r²SCAN_eV": 1.72, "final-state_part_in_r²SCAN_eV": -1.65}], "in_r²SCAN": {"bader_charge_without_and_with_the_hole_e": [0.25, -0.88], "species'_gain_of_bader_electrons_with_the_hole": 0.25, "correction_for_the_hole's_images_already_included_eV": 3.58}}, {"line": "C 1s", "atom": "C3", "which_is": "C in aniline, bonded to H and 2 C", "atoms_like_it_with_itself": 5, "bond_lengths_ang": {"H": [1.08], "C": [1.39, 1.39]}, "height_over_the_clean_face's_outermost_heavy_atom_ang": 3.0, "binding_energy_eV": {"r²SCAN": 290.22, "HSE06": 290.3, "PBEsol": 290.22}, "shifts": [{"from": "free aniline's C bonded to H and 2 C (the one at 289.86 eV in r²SCAN, 1.39 and 1.40 Å from its heavy neighbours)", "eV": {"r²SCAN": 0.36, "HSE06": 0.39, "PBEsol": 0.27}, "initial-state_part_in_r²SCAN_eV": 1.69, "final-state_part_in_r²SCAN_eV": -1.33}], "in_r²SCAN": {"bader_charge_without_and_with_the_hole_e": [-0.07, -1.24], "species'_gain_of_bader_electrons_with_the_hole": 0.2, "range_of_the_like_atoms'_initial-state_shifts_from_this_one_eV": [-0.13, 0.12], "correction_for_the_hole's_images_already_included_eV": 3.67}}, {"line": "Ga 2p3/2", "atom": "Ga4", "which_is": "surface Ga bonded to 3 N, and to N of the species", "atoms_like_it_with_itself": 1, "bond_lengths_ang": {"N": [1.84, 1.93, 1.93], "species N": [2.1]}, "height_over_the_clean_face's_outermost_heavy_atom_ang": -0.1, "binding_energy_eV": {"r²SCAN": 1121.89, "HSE06": 1121.87, "PBEsol": 1121.79}, "shifts": [{"from": "the substrate's own line", "eV": {"r²SCAN": 0.33, "HSE06": 0.36, "PBEsol": 0.3}, "initial-state_part_in_r²SCAN_eV": 0.23, "final-state_part_in_r²SCAN_eV": 0.1}], "in_r²SCAN": {"bader_charge_without_and_with_the_hole_e": [1.59, 1.91], "correction_for_the_hole's_images_already_included_eV": 3.2}}], "agreement_of_the_functionals": {"shifts_whose_sign_they_agree_on": 4, "shifts_whose_sign_they_disagree_on": 0, "other_shifts_within_0.1_eV_of_zero_in_one_or_more": 1, "their_mean_span": "0.15 eV, or 14% of the shifts' mean size"}, "clean_face's_top_atoms'_binding_energies_in_r²SCAN_eV": ["N bonded to 3 Ga, 0.0 Å deep: 400.98", "Ga bonded to 3 N, 0.3 Å deep: 1122.21", "Ga bonded to 4 N, 0.8 Å deep: 1121.22", "N bonded to 4 Ga, 0.9 Å deep: 402.21"], "structure": {"about": "In Å, with z along the outward normal. The atoms with lines are numbered, and the rest of the species and the slab's nearest atoms follow.", "cell_ang": [[10.845, 0.0, 0.0], [-4.937, 9.095, 0.0], [0.0, 0.0, 24.0]], "atoms": ["N1 0.00 0.00 0.00", "C2 0.84 1.01 0.57", "C3 0.26 2.11 1.20", "Ga4 -0.64 0.71 -1.88", "C 2.22 0.95 0.39", "C 3.02 2.00 0.86", "C 2.45 3.10 1.48", "C 1.07 3.14 1.65", "H 0.48 -0.88 -0.26", "H -0.80 -0.21 0.58", "H 2.70 0.09 -0.09", "H 4.10 1.93 0.72", "H 3.07 3.92 1.82", "H 0.62 4.01 2.11", "H -0.82 2.18 1.28", "N -1.52 2.32 -1.74", "N -1.67 -0.73 -2.66", "N 1.12 0.79 -2.69", "N 0.94 -2.20 -1.73", "N 3.74 -0.74 -1.79", "Ga 2.12 2.23 -1.94", "Ga 2.04 -0.91 -2.63", "Ga -0.43 3.60 -2.57", "Ga -3.19 2.11 -2.56", "Ga -0.76 -2.44 -2.58", "Ga 0.79 1.38 -4.53", "Ga -1.99 -0.13 -4.54", "Ga -3.46 -0.77 -2.05", "Ga 4.84 0.59 -2.58", "N 3.90 2.29 -2.65", "Ga 4.91 3.77 -2.04", "N 1.26 3.83 -1.77", "N -2.93 1.56 -4.50", "N -0.13 3.08 -4.50"]}, "run_times": ["the ground state of a slab in VASP, in PBEsol and then r²SCAN and then HSE06, with its answer to a field (110 atoms): 2,000 s on 16 vCPUs (AMD EPYC).", "a core hole of a slab in VASP, in PBEsol and then r²SCAN and then HSE06, 4 runs (110 atoms): 769 to 1,862 s each on 16 vCPUs (AMD EPYC, Intel Xeon)."]}